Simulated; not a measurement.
{"formula": "CdSnP2", "space_group": "I-42d", "property": "sound speeds, the Debye temperature, and rough estimates of the thermal conductivity", "method": {"name": "Christoffel's equation for sound, starting from the crystal as relaxed in LDA", "program": "dft", "run_in": "LDA", "by_quantity": ["Debye temperature, longitudinal speed of sound, transverse speed of sound: LDA, from the elastic constants"], "in_general": "The elastic constants, from strained cells in the ground state's own method, give the speeds and the Debye temperature. Cahill's model gives the conductivity of a glass, and Slack's formula a rough one for the crystal, with no scattering calculated and the anharmonicity guessed from Poisson's ratio. In our test on 51 measured crystals, with r²SCAN's elastic constants, Slack's was typically off by a factor of 2.6, either way. The ground state's own program gives the stresses. Our own scripts fit the elastic constants to them, and apply the published formulas."}, "structure": {"cell": {"a": 5.828, "c": 11.478}, "sites": [["Cd", "4a", 0, 0, 0], ["Sn", "4b", 0, 0, 0.5], ["P", "8d", 0.2523, 0.25, 0.125]], "relaxed_in": "LDA", "starting_structure": "a calculated one from the Materials Project"}, "values": {"longitudinal_sound_speed_of_a_polycrystal_in_km/s": 4.74, "shear_sound_speed_of_a_polycrystal_in_km/s": 2.53, "Debye_mean_of_the_sound_speeds_in_km/s": 2.8, "highest_sound_speed_in_any_direction_in_km/s": 5.05, "lowest_sound_speed_in_any_direction_in_km/s": 2.01, "acoustic_impedance_of_a_polycrystal_in_MRayl": 23.7, "Debye_temperature_from_the_elastic_constants_in_K": 287, "least_lattice_thermal_conductivity_at_300_K_by_Cahill's_model_in_W/(m_K)": 0.61, "lattice_thermal_conductivity_at_300_K_by_Slack's_formula_in_W/(m_K)": 4.1}, "notes_on_the_results": {"notes": ["Sound, from the elastic constants by the DFT code's LDA: in a polycrystal 4.74 km/s lengthwise and 2.53 in shear, from a bulk modulus of 69.8 GPa, a shear modulus of 31.9 GPa and a density of 4.99 g/cm³. Its acoustic impedance is 23.7 MRayl.", "The three waves' speeds in km/s are 4.41, 2.95 and 2.93 along a; 4.39, 2.95 and 2.95 along c. Over all directions they range from 2.01 to 5.05.", "Debye temperature: 287 K, from a mean speed of 2.80 km/s, which is over the single crystal's directions and weights the slowest waves most.", "Cahill's model gives 0.61 W/(m K) at 300 K for the conductivity that its lattice would have as a glass, which is roughly the least that it could have.", "Slack's formula gives 4.1 W/(m K) at 300 K, for 8 atoms in the primitive cell and a Grüneisen parameter of 1.78, which is only guessed from Poisson's ratio, 0.30. No scattering of phonons was calculated."]}, "run_times": {"this_calculation": ["LDA relaxation in a fixed cell for the elastic constants, 4 runs (8 atoms, 12×12×12 k-mesh, 4 steps): 35 to 59 s each on 16 vCPUs (AMD EPYC), summing to 3.1 min."]}}